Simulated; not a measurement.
{"formula": "PbMgF6", "space_group": "R-3", "property": "band gap under pressure", "method": {"name": "r²SCAN, from cells of slightly less and more volume with the shape and atoms relaxed, at 0 K", "program": "dft", "known_error": "In our tests of r²SCAN on nine mostly stiff crystals without moments, the gap's dE/d ln V was on average 1.0 eV from the measured one and its dE/dP 7 meV per GPa, though a soft crystal's error per GPa can be many times that."}, "notes": ["The slopes leave out spin–orbit coupling, which can change them.", "The remaining notes are on the crystal's structure and ground state.", "The gap of a halide in r²SCAN is typically 25 to 35% too narrow, by our tests."], "caution": "Some of these results are doubtful; see the notes after them.", "values": {"gap_slope_with_pressure_meV_per_GPa": 11.3, "gap_slope_with_log_volume_eV": -0.22, "least_direct_gap_slope_with_log_volume_eV": -0.62, "hydrostatic_bulk_modulus_GPa": 19.7}, "structure": {"cell": {"a": 5.185, "c": 14.162}, "sites": [["Pb", "3a", 0, 0, 0], ["Mg", "3b", 0, 0, 0.5], ["F", "18f", 0.0093, 0.3714, 0.2482]], "relaxed_in": "r²SCAN", "starting_structure": "a measured one from the Crystallography Open Database"}, "ground_state": {"method": "r²SCAN", "program": "dft", "energy_above_hull_meV_per_atom": 0, "band_gap_eV": 4.05, "band_gap_with_spin_orbit_eV": 4.07, "magnetic_order": "none"}, "notes_on_the_results": {"notes": ["With 2% less and more volume (steps of 0.02 in ln V), and the shape and atoms relaxed, the pressure changes by +0.43 and −0.36 GPa, which is a bulk modulus of 19.7 GPa. Each 1% of volume changes a by 0.54% and c by −0.07%.", "The r²SCAN gap changes by +2 meV when squeezed and by −7 meV when stretched, so dE/d ln V is −0.22 eV and dE/dP is 11.3 meV per GPa. The two sides differ, so that slope is rough.", "The least direct gap changes by +9 meV when squeezed and by −16 meV when stretched, so its dE/d ln V is −0.62 eV and its dE/dP is 31.6 meV per GPa. The two sides differ, so that slope is rough.", "A slope of under 1 eV in the volume is within the method's error, so even its sign is unsure.", "The remaining notes are on the crystal's structure and ground state.", "Learned potentials relaxed some other structures of this formula and put them higher, and DFT didn't calculate them, so one may still be lower."]}, "run_times": {"this_property": ["r²SCAN relaxation in a fixed cell, 5 runs (8 atoms, 7×7×7 k-mesh): from 5 s (1 step) to 10 s (4 steps) on 16 vCPUs (AMD EPYC), summing to 39 s.", "r²SCAN single point with band energies, 3 runs (8 atoms, 98 k-points, bands at 52 k-points): 7 to 9 s each on 4 vCPUs (AMD EPYC), summing to 24 s.", "Together these used 12 vCPU-minutes."]}}